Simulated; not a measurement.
{"formula": "Sr2GaGeN", "space_group": "P2_1/m", "property": "point defect", "of": {"defect": "B on Ge's site"}, "method": {"name": "DD-RSH-CAM supercell at one k-point, with the atoms held where r²SCAN left them after a search in PBEsol, and corrected for its size", "program": "VASP 6.6.1, with our DFT code for the band gap and the permittivities, our DFT code for the step to the valence-band top, and pydefect 0.10.1 for the correction", "known_error": "Four deep acceptors' levels were 0.4 to 1.2 eV deeper than measured. Any check of this hybrid's levels against measurement, here or in the notes, used r²SCAN's step from the supercell's highest filled level to the valence-band top. None was repeated with the hybrid's own step, which is used here. That step is calculated in our DFT code, and is taken to be the same in VASP."}, "notes": ["Charges from +1 to −1 were calculated, in a supercell of 50 atoms whose images lie 10.1 Å apart. There, at one mean-value k-point, away from Γ, VASP relaxed ten defect structures with PBEsol, and then, with r²SCAN, the best at each charge that the defect held. A relaxation stops, often at its first step in the second functional, once it is predicted to gain under 4 meV more in the first or 8 meV in the second, and that gain is counted. One that runs out of steps may have up to 50 meV left. The size correction (after Kumagai and Oba) uses a static permittivity of 15 to 29 by axis.", "Only the nearest neighbours are listed, so longer bonds may be left out."], "caution": "The crystal's structure or ground state is in some doubt; see the notes after the results.", "values": {"host_band_gap_eV": 0.51, "stable_charges": [0, -1], "further_charges_may_be_stable": true, "transition_levels": [{"charges": "0/-1", "above_valence_band_eV": 0.09, "below_conduction_band_eV": 0.42}]}, "structure": {"cell": {"a": 6.915, "b": 4.065, "c": 8.772, "beta": 108.63}, "sites": [["Sr", "2e", 0.1871, 0.25, 0.3776], ["Sr", "2e", 0.2016, 0.25, 0.9661], ["Ga", "2e", 0.5351, 0.25, 0.7533], ["Ge", "2e", 0.6747, 0.25, 0.2987], ["N", "2e", 0.8224, 0.25, 0.8293]], "relaxed_in": "r²SCAN", "starting_structure": "a calculated one from the Materials Project"}, "ground_state": {"method": "r²SCAN", "program": "our DFT code", "energy_above_hull_meV_per_atom": 0, "magnetic_order": "none"}, "notes_on_the_results": {"notes": ["VASP then ran DD-RSH-CAM on two of the defect's structures and on the perfect cell, with the atoms held. Those are the states that were stable in r²SCAN or might become so, and the hybrid hasn't tested any other charge. The valence-band top is the perfect cell's highest level, moved by DD-RSH-CAM's own step from its k-point to the true top, and the gap of 0.5 eV is DD-RSH-CAM's by our DFT code. The step from the perfect cell's highest filled level to the valence-band top is 0.53 eV, by two DD-RSH-CAM runs in our DFT code on r²SCAN's structures: the perfect supercell at its one k-point, and the crystal's own cell on a k-mesh. Having only one k-point shifts that level, usually downwards through the exact exchange, and counting the step from it cancels that error. DD-RSH-CAM's share of exact exchange falls from 100% at short range to 9% at long range, which is the inverse of the crystal's electronic permittivity, and is half way between at 0.4 Å.", "As the Fermi level rises through the gap, the defect's charge goes from 0 to −1. (0/−1) lies 0.09 eV above the valence-band top and 0.42 eV below the conduction-band bottom. No positive state was found to be stable in the gap (but no starting structure put a second hole into the first one's distortion).", "Counting from the valence-band top, the study from r²SCAN's energies, in HSE06's gap of 0.5 eV, has (0/−1) at 0.04 eV. That puts (0/−1) 0.46 eV below HSE06's conduction-band bottom. That study's energy at a charge of 0 isn't plain r²SCAN's, whose self-interaction tends to spread a carrier. The trapped hole's energy is taken from its orbital, as calculated in the same structure without that carrier.", "At a charge of −1, it has 2 Ga at 2.12 Å and 5 Sr at 3.25 to 3.46 Å, where Ge had 2 Ga at 2.45 Å and 5 Sr at 3.38 Å. At a charge of 0, with one unpaired electron and 51% of the atoms' spin on one B, it has 2 Ga at 2.08 Å and 4 Sr at 3.45 to 3.52 Å, where Ge had 2 Ga at 2.45 Å and 5 Sr at 3.38 Å (of which 1 Sr is now 3.78 Å away), and lies 0.4 Å off the site.", "The remaining notes are on the crystal's structure and ground state.", "In r²SCAN, a gap as narrow as this crystal's is often half the real one, or less."]}, "run_times": {"this_property": ["Our DFT code, r²SCAN DFPT permittivity and Born charges with their ground state (10 atoms, 96 k-points, 672-point k-mesh for the density and further k-points of its own for the field's response): 3.5 min on 16 vCPUs (AMD EPYC).", "Our DFT code, RPA@r²SCAN dielectric matrix at one q-point with its ground state (10 atoms, 2 k-points, 975 empty bands, 150 eV screening cutoff): 18 s on 16 vCPUs (AMD EPYC).", "Our DFT code, DD-RSH-CAM single point (10 atoms, 72 k-points): 1.8 min on 16 vCPUs (AMD EPYC).", "Our DFT code, DD-RSH-CAM's screened stand-in single point with band energies (10 atoms, 72 k-points, bands at 3 k-points): 2.3 min on 16 vCPUs (AMD EPYC).", "Our DFT code, r²SCAN single point (10 atoms, 36 k-points): 8 s on 4 vCPUs (AMD EPYC).", "Our DFT code, HSE06 single point with band energies (10 atoms, 72 k-points, bands at 3 k-points): 1.8 min on 16 vCPUs (AMD EPYC).", "Our DFT code, r²SCAN single point with band energies (10 atoms, 96 k-points, bands at 4 k-points): 13 s on 4 vCPUs (AMD EPYC).", "Our DFT code, r²SCAN DFPT Γ-point phonons, permittivity and Born charges with their ground state (10 atoms, 96 k-points, 672-point k-mesh for the density and further k-points of its own for the field's response): 3.1 min on 16 vCPUs (AMD EPYC).", "pydefect, finite-size charge corrections, 14 runs: 2 to 5 s each on 4 vCPUs, summing to 39 s.", "Our DFT code, DD-RSH-CAM single point of the perfect supercell for the step to the valence-band top (50 atoms, 1 k-point): 32 s on 16 vCPUs (Intel Xeon).", "Our DFT code, DD-RSH-CAM single point with band edges for the step to the valence-band top (10 atoms, 72 k-points): 1.7 min on 16 vCPUs (Intel Xeon).", "Its runs, timed or not, include those on the perfect crystal, and the semilocal search for the defect's structures."]}}